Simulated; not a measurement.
{"formula": "Mg6HfS8", "space_group": "Fm-3m", "property": "Bader charges", "method": {"name": "r²SCAN, with Bader's analysis of the density", "program": "our DFT code", "known_error": "In our tests on over 100 crystals, our DFT code's and VASP's mean charges of an element differed by 0.01 e in the median, and by about 0.3 e at most, in perchlorates, where our DFT code's match a calculation with all the electrons."}, "notes": ["Sites are numbered by element in the order of the structure's list, and are given only where an element's atoms differ by 0.05 e or more.", "A Bader charge is not an oxidation state: in a salt it's usually smaller, and in an alloy it also counts how the atoms share the space.", "Our own script averages the atoms' charges, and gives any maximum of the density on a bond between two like atoms of a non-metal or metalloid to those atoms.", "The values leave out spin–orbit coupling.", "The remaining notes are on the crystal's structure and ground state.", "The gap in r²SCAN is typically 20 to 30% too narrow, by our tests."], "structure": {"cell": {"a": 10.428}, "sites": [["Mg", "24d", 0, 0.25, 0.25], ["Hf", "4a", 0, 0, 0], ["S", "8c", 0.25, 0.25, 0.25], ["S", "24e", 0.2441, 0, 0]], "relaxed_in": "r²SCAN", "starting_structure": "a calculated one, made by putting other elements into a structure from the Materials Project or the Crystallography Open Database and relaxing it with the learned potential PET-OMat"}, "values": {"mean_charges_e": {"Mg": 1.71, "Hf": 2.29, "S": -1.57}, "charges_of_unlike_sites_e": {"S1": -1.71, "S2": -1.53}, "mean_basin_volumes_Å3": {"Mg": 5.7, "Hf": 11.8, "S": 29.7}}, "ground_state": {"method": "r²SCAN", "program": "our DFT code", "energy_above_hull_meV_per_atom": 10, "magnetic_order": "none"}, "run_times": {"this_property": ["Our DFT code, r²SCAN single point with Bader charges (15 atoms, 5×5×5 k-mesh): 13 s on 4 vCPUs (AMD EPYC)."]}}